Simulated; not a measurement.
{"formula": "Au3AlBi2", "space_group": "Pm", "property": "optical response and colour of a metal", "method": {"name": "r²SCAN", "program": "dft", "known_error": "In our tests on 21 metals, its reflectance near 633 nm missed the measured one by 4 percentage points in the median, but by 19 to 28 in copper, TiN and AuAl₂, and in an earlier test by 38 in VN."}, "notes": ["The spectrum is that of independent particles, without local fields or spin–orbit coupling. The free electrons' damping isn't calculated, but taken as 0.1 eV. The transitions between bands are smeared by 0.1 eV, and their lifetimes, which would smooth peaks and dips, are left out.", "A reflectance is a flat surface's at normal incidence, and the colour is that of its mirror reflection in daylight. They and ε are means over polarisations. The film is free-standing and has that mean ε, and the sunlight is AM1.5G. The sphere is far smaller than the wavelength, and a value for a range is a mean over photon energy.", "r²SCAN puts the filled d bands of Au too high, so any transitions from them begin too low, in a true metal by some tenths of an eV.", "The lowest plasmon is taken as the first energy at which ε₁ rises through zero with an ε₂ under 2, or under 5 if that zero is sharp. The strongest peak of energy loss can lie far higher. Over 8 eV ε₁ often grazes zero, so the plasmon can be many eV wide, and another zero could have counted. Its energy hasn't been tested against measurement."], "structure": {"cell": {"a": 4.241, "b": 3.974, "c": 7.862, "beta": 92.34}, "sites": [["Au", "1a", 0, 0, 0], ["Au", "1a", 0.4507, 0, 0.7476], ["Au", "1b", 0.6673, 0.5, 0.5238], ["Al", "1b", 0.0506, 0.5, 0.7789], ["Bi", "1a", 0.1099, 0, 0.3947], ["Bi", "1b", 0.5507, 0.5, 0.1366]], "relaxed_in": "r²SCAN", "starting_structure": "a calculated one from the Alexandria database"}, "values": {"unscreened_plasma_energy_of_free_electrons_eV": 6.43, "least_unscreened_plasma_energy_over_polarisations_eV": 5.2, "polarisation_of_plasmon_and_onset": "in the direction in which the crystal conducts best", "lowest_plasmon_eV": 11.09, "interband_onset_eV": null, "reflectance_percent": {"450 nm": 73, "550 nm": 74, "633 nm": 73, "650 nm": 72}, "permittivity_at_633_nm": {"ε1": -19, "ε2": 33}, "interband_ε2": {"0.5 eV": 70, "0.75 eV": 68, "1 eV": 51, "1.25 eV": 40, "1.5 eV": 43, "2 eV": 31, "3 eV": 12, "5 eV": 4.7}, "plasmonic_quality_−ε1/ε2_at_633_nm": 0.56, "colour_CIELAB": {"L*": 89, "a*": 0, "b*": 1, "C*": 1}, "sunlight_absorbed_by_an_opaque_piece_percent": 26, "daylight_through_a_10_nm_film_percent": 13, "width_of_hyperbolic_range_eV": 0.0, "absorption_of_a_small_sphere_in_water_um2_per_um3": {"400 to 700 nm": 9.4, "700 to 1350 nm": 2.9}, "mean_interband_ε2_from_800_to_2500_nm": 54}, "ground_state": {"method": "r²SCAN", "program": "dft", "energy_above_hull_meV_per_atom": 86, "magnetic_order": "none"}, "notes_on_the_results": {"notes": ["The free electrons' plasma energy is 6.43 eV (7.1 along b, 6.9 at 15° from a and 5.2 at 17° from c). The plasmon is given for light polarised in the direction in which the crystal conducts best. With the transitions between bands, the lowest plasmon lies at 11.09 eV, where that polarisation's ε₁ rises through zero and ε₂, with the free electrons' part, is 1.3.", "Up to 8 eV, the mean ε₂ of the transitions between bands has a local peak of 70 at 0.6 eV. For light polarised in the direction in which the crystal conducts best, the ε₂ of the transitions between bands is already over 1 at 0.3 eV, the lowest energy that is looked at, so no onset is given. A clear window, in which it stays under 1 just above the plasmon, is looked for only where the plasmon lies under 5 eV.", "At 633 nm, depending on the polarisation, the reflectance runs from 69 to 76%, a contrast of 7 points.", "The absorption of a small sphere of it in water has no strong, clear peak between 0.5 and 5 eV, but rises to 115 μm² per μm³ by 5 eV. The sphere's plasmon needs ε₁ near −3.5 and a small ε₂.", "From 1.22 eV to 1.46 eV, ε₁ is negative for one polarisation and positive for another. But to count as hyperbolic it has to be larger in size than ε₂ in both, and no such range is 0.05 eV wide. Within that stretch it comes nearest at 1.34 eV, where ε is −22 + 33i along b and 2.8 + 49i nearly perpendicular to the ab plane.", "The remaining notes are on the crystal's structure and ground state.", "The crystal's relaxation began in space group P1 with 6 atoms in the primitive cell, and ended within 0.03 Å of the higher symmetry of space group Pm."]}, "run_times": {"this_property": ["r²SCAN single point with independent-particle optics (6 atoms, 448 k-points, 224-point k-mesh for the optics, 85 bands, k·p interpolation between the k-points): 1.7 min on 4 vCPUs (AMD EPYC)."]}}